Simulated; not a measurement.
{"case": "O as an interstitial at the interface of NiGe(001) on Ge(001)", "method": "The results below are calculated by density functional theory, and not measured. Each follows the name of its functional. The learned potential PET-MAD relaxed 354 starting structures. From its lowest, the roomiest holes and displacements of the best, r²SCAN in our DFT code (PAW, 500 eV, Gaussian smearing of 0.1 eV) relaxed 42 to 0.02 eV/Å on a shifted 3×2 k-mesh, and gave the listed sites' values on 5×4. The slab has a dipole correction. Its two ends are held, at the distance that PET-MAD's relaxation or else the clean cell gave, unless r²SCAN's stress across it was over 0.3 GPa and so reset that. HSE06, also in our DFT code, ran on the whole cell at r²SCAN's structures. Its value is its difference from r²SCAN on 2×2, added to r²SCAN's. Taking that on 2×2 with another shift instead moves the energies and shifts that are given by up to 0.06 eV. For 4 of HSE06's sites our DFT code warned that a state with a gap or unpaired electrons might lie lower, which wasn't pursued. Band edges are the bulk crystal's in the same functional, placed in the cell by the potential at its atoms. A site has spin only where a moment is given. Nothing has spin–orbit coupling.", "check_against_measurements": "This method failed its check against measurements: r²SCAN missed 14 segregation and partition energies at silicides and germanides by 0.46 eV (root mean square), against 0.28 eV for guessing zero, though nearly all of those rest on one study each and about half weren't at equilibrium. Its shifts at the lowest site missed 22 measured changes in the effective barrier, mostly at unknown densities of dopant, by 0.26 eV, against 0.29 eV for guessing no change, and had the right sign for only 11 of the 15 that were 0.1 eV or more. No measurement tested the segregation energy from the semiconductor's interior, which site is lowest, the barriers themselves, or any value in HSE06 or at the lower density.", "numerical_checks": "In 24 cases at contacts, r²SCAN single points in VASP came within 0.08 eV of our DFT code's for one segregation energy each and any shift, and a finer k-mesh moved those by up to 0.04 eV. A longer search found no lower site for that energy but for a form of Se in Si that only a dense sheet can take. A slab thinner by a fifth moved four dopants' energies at one contact by up to 0.07 eV from the semiconductor's interior and 0.13 eV from the metal's.", "limits": "This is one ordered interface at 0 K, with one dopant atom in each cell. It has no steps, dislocations, vacancies, clusters or second phases, which can dominate a real sample, and nothing tests whether so much of the dopant would dissolve.", "interface": "Calculated figures here are r²SCAN's, unless another method is named. NiGe (MnP type, space group Pnma, with a = 5.31, b = 3.45 and c = 5.80 Å before straining) is laid with its (001) face on Ge(001), and its [2 1 0] direction along the semiconductor's [0 1 0]. The semiconductor has r²SCAN's own lattice, and the contact is strained to fit it, by +1.7% along that direction and +3.8% across it, with a shear strain of 0.8%. That leaves it under a mean tension of 3.8 GPa, which a relaxed film lacks. That stress lowers a dopant's energy inside the contact by about 0.12 eV for each 5 Å³ that it adds, and does the opposite for one that shrinks the crystal. This orientation was picked because it fits a small cell, and needn't be the one in which a real film grows. The Ge ends in a plane of 5 Ge (a whole one has 6), with 1 bond between those atoms. The next plane has 1 Ni, and the one over it 1 Ge. At the interface, 1 Ni lies off the contact's own sites, and is counted with it. The bonds from the semiconductor to the contact, up to 1.2 times the sum of the covalent radii, are 7 Ge–Ni of 2.35 to 2.53 Å and 5 Ge–Ge of 2.43 to 2.80 Å. The slab has 30 Å of the semiconductor under 17 Å of the contact. The contact's far face is held on the strained crystal's sites, and is bare. Hydrogen closes every bond of the semiconductor's far face. In r²SCAN the Fermi level lies in or close to the valence band, so carriers bend the bands, by 0.06 eV between a depth of 8 Å and where the barrier is read. A test of whether the clean slab would keep a magnetic moment gave no result. The learned potential PET-MAD searched over where each crystal ends and how the two lie, with single atoms of Ni and Ge added or removed, and r²SCAN relaxed 10 of its lowest structures. The lowest of those was taken. Short anneals with that potential then found no lower arrangement of the same atoms. The search may have missed a lower structure, and kept only abrupt ones, so any mixing or further reaction of the two crystals is left out. The structure wasn't compared with a measured one.", "definitions": "The segregation energy is that of the cell with O on the lowest site found at the interface, less that with it on the lowest found in one side's interior, both as an interstitial. It is negative where the dopant prefers the interface, which reaches from about 3.7 Å under the boundary to 3.6 Å over it. The boundary is the height at which Ge, below, meets NiGe. The energies in sites count from that lowest site at the interface. Every cell is neutral and has one dopant, so in an interior too the dopants form a sheet. Its carriers can pass to the other side, 1 to 2 nm away, so that reference isn't a bulk crystal's at a set Fermi level. The shift is the doped cell's barrier for electrons less the clean cell's, from the electrostatic potential at the deep atoms of each side, so that it includes any band bending in the first 1 to 2 nm. The barrier for holes changes by as much the other way. A barrier lies between the Fermi level and a band edge of bulk Ge, and is negative where the Fermi level is in that band. O was also tried in place of Ge or Ni, with DFT only where the potential put that near the lowest. Sites that replace different atoms are compared at the chemical potentials that the crystals Ge and NiGe set.", "warnings": ["HSE06 had a coarse k-mesh here, on which other contacts' shifts were up to about 0.1 eV off.", "In r²SCAN the fit leaves NiGe under a mean tension of 3.8 GPa, which can move a misfitting dopant's energy there by tenths of an eV from a relaxed film's.", "There is no value at a lower density, so how far the results are from a lone dopant's is untested.", "Some of these results are doubtful; see the notes after them."], "dopant_density_in_1e14_per_cm2": 1.03, "segregation_energy_eV": {"from the interior of Ge": {"r2SCAN": -0.98, "HSE06": -1.01}, "from the interior of NiGe": {"r2SCAN": -2.15, "HSE06": -2.5}}, "electron_barrier_shift_eV": {"r2SCAN": -0.02, "HSE06": -0.05}, "lowest_site_at_the_interface": {"relaxed_in": "r2SCAN", "place": "the interface", "sort": "as an interstitial", "height_over_the_boundary_A": -0.3, "neighbours": "3 Ge at 1.88 to 2.00 Å"}, "partition_energy_eV": {"inside NiGe less inside Ge": {"r2SCAN": 1.17, "HSE06": 1.5}}, "barriers_eV": {"r2SCAN": {"clean": {"for electrons": 0.38, "for holes": -0.03}, "doped": {"for electrons": 0.36, "for holes": -0.01}}, "HSE06": {"clean": {"for electrons": 0.73, "for holes": 0.01}, "doped": {"for electrons": 0.68, "for holes": 0.06}}}, "over_all_sorts_of_site_in_r2SCAN": {"lowest_sort": {"at the interface": "as an interstitial", "inside Ge": "as an interstitial", "inside NiGe": "in place of Ni"}, "segregation_energy_eV": {"from the interior of Ge": -0.98, "from the interior of NiGe": -1.71}, "electron_barrier_shift_eV": -0.02}, "sites": [{"relaxed_in": "r2SCAN", "place": "the interior of Ge", "sort": "as an interstitial", "height_over_the_boundary_A": -16.4, "neighbours": "2 Ge at 1.77 Å", "counts_as_the_interface": false, "energy_eV": {"r2SCAN": 0.99}}, {"relaxed_in": "r2SCAN", "place": "the interior of Ge", "sort": "as an interstitial", "height_over_the_boundary_A": -16.0, "neighbours": "2 Ge at 1.77 Å", "counts_as_the_interface": false, "energy_eV": {"r2SCAN": 0.98, "HSE06": 1.01}}, {"relaxed_in": "r2SCAN", "place": "the interface", "sort": "as an interstitial", "height_over_the_boundary_A": -0.9, "neighbours": "2 Ge at 1.77 to 1.80 Å", "counts_as_the_interface": true, "energy_eV": {"r2SCAN": 0.12}, "electron_barrier_shift_eV": {"r2SCAN": 0.01}}, {"relaxed_in": "r2SCAN", "place": "the interface", "sort": "as an interstitial", "height_over_the_boundary_A": -0.5, "neighbours": "3 Ge at 1.88 to 1.97 Å", "largest_move_of_another_atom_A": 0.6, "counts_as_the_interface": true, "energy_eV": {"r2SCAN": 0.0, "HSE06": 0.0}, "electron_barrier_shift_eV": {"r2SCAN": 0.01, "HSE06": -0.01}}, {"relaxed_in": "r2SCAN", "place": "the interface", "sort": "as an interstitial", "height_over_the_boundary_A": -0.3, "neighbours": "2 Ge at 1.79 to 1.81 Å", "counts_as_the_interface": true, "energy_eV": {"r2SCAN": 0.11}, "electron_barrier_shift_eV": {"r2SCAN": -0.01}}, {"relaxed_in": "r2SCAN", "place": "the interface", "sort": "as an interstitial", "height_over_the_boundary_A": -0.3, "neighbours": "3 Ge at 1.88 to 2.00 Å", "counts_as_the_interface": true, "energy_eV": {"r2SCAN": 0.0, "HSE06": 0.0}, "electron_barrier_shift_eV": {"r2SCAN": -0.02, "HSE06": -0.05}}, {"relaxed_in": "r2SCAN", "place": "the interior of NiGe", "sort": "in place of Ni", "height_over_the_boundary_A": 7.8, "neighbours": "3 Ge at 1.94 to 2.11 Å and 1 Ni at 1.96 Å", "replaces_atom": 234, "moved_off_that_site_A": 1.2, "counts_as_the_interface": false, "energy_eV": {"r2SCAN": 1.82}}, {"relaxed_in": "r2SCAN", "place": "the interior of NiGe", "sort": "in place of Ni", "height_over_the_boundary_A": 7.8, "neighbours": "3 Ge at 1.93 to 2.12 Å and 1 Ni at 1.96 Å", "replaces_atom": 218, "moved_off_that_site_A": 1.1, "counts_as_the_interface": false, "energy_eV": {"r2SCAN": 1.71}}, {"relaxed_in": "r2SCAN", "place": "the interior of NiGe", "sort": "as an interstitial", "height_over_the_boundary_A": 8.7, "neighbours": "1 Ge at 1.81 Å and 3 Ni at 1.94 to 2.04 Å", "counts_as_the_interface": false, "energy_eV": {"r2SCAN": 2.16}}, {"relaxed_in": "r2SCAN", "place": "the interior of NiGe", "sort": "as an interstitial", "height_over_the_boundary_A": 8.7, "neighbours": "1 Ge at 1.81 Å and 3 Ni at 1.94 to 2.07 Å", "counts_as_the_interface": false, "energy_eV": {"r2SCAN": 2.15, "HSE06": 2.5}}], "change_in_an_electrons_potential_energy": {"about": "In r²SCAN, with the dopant on that lowest site: the median over the other atoms in slices of 4 Å, against the deep atoms of Ge.", "height_over_the_boundary_A": [-29, -26, -21, -18, -14, -10, -6, -2, 2, 6, 10, 14, 17], "eV": [0.0, 0.0, 0.0, 0.0, -0.01, -0.01, -0.03, -0.04, 0.02, 0.02, 0.02, 0.02, 0.02]}, "structures": {"about": "Cartesian positions in Å, both relaxed in r²SCAN. The doped one has the lowest site at the interface, and began from PET-MAD's relaxed structure. Atoms count from 1.", "cell": [[4.013, 8.0261, 0.0], [-8.0261, 8.0261, 0.0], [0.0, 0.0, 61.3944]], "boundary_z": 37.74, "held_atoms": [1, 2, 8, 9, 15, 16, 22, 23, 29, 30, 36, 37, 43, 44, 45, 46, 47, 48, 49, 50, 51, 52, 53, 54, 198, 199, 200, 201, 214, 215, 216, 217, 230, 231, 232, 233, 246, 247, 248, 249, 262, 263, 264, 265], "clean": ["Ge -0.010 2.310 7.882", "Ge -2.016 13.998 9.213", "Ge -6.029 7.983 10.627", "Ge -0.009 12.046 12.042", "Ge -4.022 6.026 13.460", "Ge 1.998 10.033 14.879", "Ge -2.014 4.014 16.298", "Ge -0.009 6.323 7.883", "Ge -6.029 9.985 9.212", "Ge -6.029 11.995 10.627", "Ge -4.022 8.033 12.042", "Ge -4.022 10.040 13.460", "Ge -2.015 6.020 14.878", "Ge -2.014 8.026 16.297", "Ge -0.010 10.336 7.882", "Ge 1.997 5.971 9.213", "Ge 1.997 7.983 10.627", "Ge -4.022 12.046 12.042", "Ge -4.022 14.052 13.460", "Ge -2.015 10.033 14.879", "Ge -2.014 12.040 16.298", "Ge -4.023 6.323 7.883", "Ge 1.997 9.985 9.212", "Ge -2.016 3.969 10.627", "Ge 4.004 8.033 12.042", "Ge -0.009 2.014 13.460", "Ge -2.015 14.046 14.878", "Ge -6.028 8.026 16.297", "Ge -4.023 10.336 7.882", "Ge -2.016 5.972 9.213", "Ge -2.016 7.983 10.627", "Ge -0.009 4.020 12.042", "Ge -0.009 6.026 13.460", "Ge -6.028 10.033 14.879", "Ge 1.999 4.014 16.298", "Ge -4.023 14.349 7.883", "Ge -2.016 9.985 9.213", "Ge -2.016 11.995 10.627", "Ge -0.009 8.033 12.042", "Ge -0.009 10.040 13.460", "Ge 1.998 6.020 14.878", "Ge 1.999 8.026 16.297", "H -0.009 3.816 7.617", "H -0.009 1.657 6.500", "H -0.009 5.671 6.500", "H -0.009 7.829 7.618", "H -0.009 11.842 7.617", "H -0.010 9.683 6.500", "H -4.023 7.829 7.619", "H -4.023 5.671 6.500", "H -4.023 11.842 7.617", "H -4.022 9.683 6.500", "H -4.022 13.697 6.500", "H -4.022 15.855 7.619", "Ge 4.005 8.026 17.717", "Ge -0.008 2.006 19.136", "Ge -2.013 14.047 20.558", "Ge -6.026 8.028 21.979", "Ge -0.006 12.037 23.392", "Ge -4.023 6.017 24.809", "Ge 2.003 10.033 26.246", "Ge -2.017 4.018 27.666", "Ge 4.008 8.020 29.077", "Ge -0.008 4.014 17.718", "Ge -0.007 6.021 19.138", "Ge -6.027 10.032 20.555", "Ge 2.000 4.011 21.974", "Ge -4.019 8.030 23.399", "Ge -4.017 10.037 24.821", "Ge -2.018 6.011 26.226", "Ge -2.010 8.018 27.635", "Ge -0.011 4.024 29.090", "Ge -0.007 8.026 17.716", "Ge -0.007 10.032 19.135", "Ge 2.000 6.021 20.558", "Ge 2.001 8.027 21.979", "Ge -4.018 12.037 23.392", "Ge -4.019 14.041 24.811", "Ge -2.006 10.039 26.237", "Ge -2.008 12.048 27.661", "Ge -0.006 7.999 29.053", "Ge -0.008 12.040 17.718", "Ge -4.020 6.021 19.138", "Ge 1.999 10.032 20.556", "Ge -2.013 4.013 21.973", "Ge 4.007 8.028 23.401", "Ge -0.005 2.011 24.821", "Ge -2.014 14.047 26.232", "Ge -6.029 8.028 27.648", "Ge -0.009 12.045 29.094", "Ge -4.021 8.026 17.716", "Ge -4.020 10.032 19.136", "Ge -2.013 6.022 20.557", "Ge -2.012 8.028 21.979", "Ge -0.007 4.011 23.392", "Ge -0.006 6.014 24.814", "Ge -6.025 10.042 26.243", "Ge 2.004 4.020 27.674", "Ge -4.014 8.033 29.049", "Ge -4.021 12.040 17.718", "Ge -4.020 14.047 19.138", "Ge -2.013 10.031 20.554", "Ge -2.012 12.036 21.973", "Ge -0.005 8.026 23.400", "Ge -0.001 10.035 24.819", "Ge 2.002 6.010 26.231", "Ge 2.007 8.012 27.649", "Ge -4.007 12.050 29.091", "Ge -0.029 2.004 30.486", "Ge -5.980 6.053 31.944", "Ge -6.013 8.086 33.363", "Ge -0.015 12.008 34.835", "Ge -4.318 6.027 36.215", "Ge -1.775 1.861 37.879", "Ge -0.001 6.028 30.527", "Ge -6.032 10.030 31.873", "Ge -6.010 12.011 33.302", "Ge -4.066 8.114 34.875", "Ge -3.799 10.168 36.271", "Ge -2.203 6.168 37.468", "Ge -0.026 9.993 30.462", "Ge 2.022 6.033 31.941", "Ge 2.013 8.049 33.367", "Ge -3.920 12.004 34.624", "Ge -4.042 14.004 36.000", "Ge -1.210 8.295 38.191", "Ge -4.005 6.053 30.491", "Ge 1.957 10.012 31.889", "Ge -2.095 3.999 33.280", "Ge 0.011 0.078 34.796", "Ge 0.062 2.116 36.225", "Ge -2.339 13.780 37.760", "Ge -4.012 10.023 30.482", "Ge -2.023 6.055 31.944", "Ge -2.030 8.030 33.438", "Ge -0.078 3.945 34.606", "Ge -0.122 5.911 36.032", "Ge -5.926 10.801 37.437", "Ge -3.991 14.055 30.525", "Ge -2.008 9.978 31.908", "Ge -1.925 12.002 33.270", "Ge 0.029 8.058 34.825", "Ge 0.100 10.015 36.417", "Ge 1.967 5.280 37.155", "Ni 3.095 8.634 39.692", "Ni -2.247 2.904 40.124", "Ge -6.598 7.987 39.125", "Ge 0.147 2.423 40.828", "Ni -6.157 7.175 42.435", "Ni 0.615 1.540 43.161", "Ge 3.528 7.800 41.950", "Ge -1.731 2.178 43.676", "Ni -3.094 5.468 39.695", "Ni -4.514 8.011 40.343", "Ge -0.934 4.591 39.093", "Ge -2.271 7.292 40.908", "Ni -0.583 3.901 42.495", "Ni -1.793 6.332 43.163", "Ge -2.844 4.540 41.877", "Ge -4.094 7.042 43.650", "Ni -5.825 10.209 39.711", "Ni 1.047 4.676 40.367", "Ge -3.565 9.885 39.184", "Ge -4.652 12.094 40.720", "Ni -2.970 8.851 42.465", "Ni -4.157 11.220 43.079", "Ge -5.332 9.458 41.956", "Ge 1.522 3.786 43.652", "Ni -0.166 7.017 39.842", "Ni -1.299 9.533 40.287", "Ge 2.096 6.549 39.221", "Ge 0.980 8.781 40.874", "Ni 2.642 5.521 42.463", "Ni 1.432 7.948 43.144", "Ge 0.300 6.140 42.010", "Ge -0.908 8.626 43.668", "Ni -2.519 12.136 39.567", "Ni -3.809 14.332 40.331", "Ge -0.286 11.487 39.075", "Ge -5.300 5.755 40.758", "Ni 0.206 10.371 42.417", "Ni -0.932 12.802 43.074", "Ge -2.099 11.117 41.816", "Ge -3.275 13.448 43.619", "Ni -1.884 10.416 37.726", "Ni 3.061 8.699 45.282", "Ni -2.165 3.082 45.933", "Ge -6.627 8.052 44.729", "Ge 0.183 2.424 46.475", "Ni -6.181 7.171 48.081", "Ni 3.070 8.724 50.904", "Ni -2.142 3.105 51.550", "Ni 0.638 1.543 48.737", "Ge -6.627 8.059 50.345", "Ge 3.517 7.818 47.536", "Ge -1.704 2.207 49.292", "Ge 0.184 2.464 52.121", "Ni -6.194 7.193 53.686", "Ni 0.628 1.575 54.348", "Ge 3.508 7.854 53.140", "Ge -1.709 2.236 54.894", "Ni -3.357 5.512 45.270", "Ni -4.542 7.932 45.917", "Ge -1.025 4.827 44.752", "Ge -2.215 7.261 46.469", "Ni -0.576 3.951 48.074", "Ni -3.350 5.516 50.901", "Ni -4.549 7.921 51.549", "Ni -1.767 6.363 48.730", "Ge -1.012 4.848 50.339", "Ge -2.912 4.620 47.529", "Ge -4.103 7.032 49.290", "Ge -2.223 7.279 52.121", "Ni -0.576 3.983 53.686", "Ni -1.780 6.391 54.348", "Ge -2.913 4.644 53.140", "Ge -4.117 7.052 54.894", "Ni -5.758 10.323 45.279", "Ni 1.064 4.686 45.925", "Ge -3.416 9.699 44.712", "Ge -4.613 12.070 46.474", "Ni -2.968 8.778 48.080", "Ni -5.760 10.331 50.900", "Ni 1.063 4.710 51.545", "Ni -4.176 11.183 48.739", "Ge -3.416 9.666 50.344", "Ge -5.306 9.434 47.540", "Ge 1.505 3.814 49.286", "Ge -4.633 12.093 52.121", "Ni -2.984 8.799 53.686", "Ni -4.188 11.206 54.348", "Ge -5.321 9.460 53.140", "Ge 1.501 3.841 54.894", "Ni -0.138 7.110 45.266", "Ni -1.343 9.529 45.934", "Ge 2.203 6.430 44.733", "Ge 0.986 8.853 46.480", "Ni 2.644 5.560 48.079", "Ni -0.140 7.118 50.902", "Ni -1.339 9.524 51.554", "Ni 1.440 7.960 48.741", "Ge 2.201 6.451 50.345", "Ge 0.308 6.215 47.530", "Ge -0.897 8.635 49.294", "Ge 0.986 8.884 52.121", "Ni 2.635 5.588 53.686", "Ni 1.431 7.996 54.348", "Ge 0.297 6.249 53.140", "Ge -0.906 8.657 54.894", "Ni -2.541 11.950 45.259", "Ni -3.741 14.330 45.918", "Ge -0.218 11.276 44.697", "Ge -5.419 5.657 46.475", "Ni 0.235 10.379 48.083", "Ni -2.546 11.936 50.901", "Ni -3.749 14.340 51.548", "Ni -0.966 12.791 48.741", "Ge -0.207 11.271 50.343", "Ge -2.100 11.050 47.533", "Ge -3.305 13.451 49.292", "Ge -5.433 5.674 52.121", "Ni 0.227 10.404 53.686", "Ni -0.977 12.812 54.348", "Ge -2.110 11.065 53.140", "Ge -3.314 13.473 54.894"], "doped": ["Ge -0.010 2.310 7.776", "Ge -2.016 13.998 9.107", "Ge -6.033 7.984 10.521", "Ge -0.014 12.052 11.936", "Ge -4.031 6.033 13.354", "Ge 1.987 10.044 14.773", "Ge -2.030 4.026 16.192", "Ge -0.009 6.323 7.777", "Ge -6.029 9.985 9.107", "Ge -6.033 11.997 10.521", "Ge -4.027 8.039 11.937", "Ge -4.031 10.047 13.354", "Ge -2.026 6.030 14.772", "Ge -2.030 8.038 16.191", "Ge -0.010 10.336 7.777", "Ge 1.997 5.972 9.107", "Ge 1.993 7.984 10.521", "Ge -4.027 12.052 11.936", "Ge -4.032 14.060 13.354", "Ge -2.026 10.044 14.773", "Ge -2.030 12.052 16.192", "Ge -4.023 6.323 7.777", "Ge 1.997 9.985 9.106", "Ge -2.020 3.971 10.521", "Ge 3.999 8.039 11.937", "Ge -0.018 2.021 13.354", "Ge -2.026 14.056 14.772", "Ge -6.043 8.038 16.191", "Ge -4.023 10.336 7.776", "Ge -2.016 5.972 9.107", "Ge -2.020 7.984 10.522", "Ge -0.014 4.026 11.936", "Ge -0.018 6.034 13.354", "Ge -6.039 10.044 14.773", "Ge 1.983 4.026 16.192", "Ge -4.023 14.349 7.777", "Ge -2.016 9.985 9.107", "Ge -2.020 11.997 10.521", "Ge -0.014 8.039 11.936", "Ge -0.018 10.047 13.354", "Ge 1.987 6.030 14.772", "Ge 1.983 8.038 16.191", "H -0.009 3.816 7.511", "H -0.009 1.657 6.394", "H -0.009 5.671 6.395", "H -0.009 7.829 7.513", "H -0.009 11.842 7.512", "H -0.010 9.683 6.394", "H -4.023 7.829 7.513", "H -4.023 5.671 6.394", "H -4.023 11.842 7.511", "H -4.022 9.683 6.394", "H -4.022 13.697 6.394", "H -4.022 15.855 7.513", "Ge 3.989 8.042 17.610", "Ge -0.028 2.023 19.030", "Ge -2.036 14.068 20.450", "Ge -6.052 8.049 21.872", "Ge -0.035 12.065 23.283", "Ge -4.053 6.043 24.704", "Ge 1.968 10.068 26.132", "Ge -2.050 4.048 27.561", "Ge 3.961 8.065 28.953", "Ge -0.024 4.030 17.612", "Ge -0.028 6.038 19.031", "Ge -6.049 10.052 20.448", "Ge 1.974 4.033 21.867", "Ge -4.047 8.054 23.293", "Ge -4.049 10.064 24.713", "Ge -2.049 6.042 26.122", "Ge -2.046 8.052 27.529", "Ge -0.046 4.058 28.989", "Ge -0.024 8.042 17.609", "Ge -0.028 10.049 19.029", "Ge 1.978 6.041 20.451", "Ge 1.974 8.049 21.872", "Ge -4.046 12.062 23.284", "Ge -4.051 14.066 24.705", "Ge -2.039 10.071 26.130", "Ge -2.044 12.077 27.558", "Ge -0.042 8.037 28.946", "Ge -0.024 12.056 17.612", "Ge -4.041 6.038 19.031", "Ge 1.977 10.052 20.449", "Ge -2.040 4.035 21.865", "Ge 3.979 8.052 23.293", "Ge -0.037 2.038 24.711", "Ge -2.047 14.073 26.125", "Ge -6.068 8.058 27.536", "Ge -0.043 12.075 28.988", "Ge -4.037 8.042 17.610", "Ge -4.041 10.049 19.029", "Ge -2.035 6.042 20.450", "Ge -2.039 8.049 21.872", "Ge -0.035 4.037 23.284", "Ge -0.038 6.040 24.707", "Ge -6.059 10.071 26.133", "Ge 1.966 4.048 27.567", "Ge -4.055 8.065 28.936", "Ge -4.037 12.055 17.612", "Ge -4.041 14.064 19.031", "Ge -2.035 10.051 20.448", "Ge -2.040 12.059 21.865", "Ge -0.033 8.052 23.294", "Ge -0.035 10.065 24.708", "Ge 1.969 6.039 26.124", "Ge 1.964 8.049 27.531", "Ge -4.048 12.082 28.986", "Ge -0.066 2.036 30.383", "Ge -6.045 6.115 31.791", "Ge -6.048 8.112 33.257", "Ge -0.123 12.119 34.606", "Ge -4.351 6.050 36.105", "Ge -1.325 2.156 38.050", "Ge -0.039 6.067 30.420", "Ge -6.075 10.068 31.779", "Ge -6.056 12.055 33.205", "Ge -4.103 8.142 34.778", "Ge -3.850 10.190 36.185", "Ge -2.266 6.085 37.417", "Ge -0.061 10.027 30.363", "Ge 1.980 6.077 31.842", "Ge 1.981 8.088 33.284", "Ge -3.969 12.029 34.531", "Ge -4.051 14.009 35.947", "Ge -1.368 8.222 38.187", "Ge -4.042 6.088 30.379", "Ge 1.926 10.047 31.792", "Ge -2.127 4.038 33.174", "Ge -0.010 0.069 34.708", "Ge 0.137 2.139 36.065", "Ge -2.325 13.744 37.691", "Ge -4.059 10.051 30.375", "Ge -2.061 6.093 31.835", "Ge -2.066 8.063 33.338", "Ge -0.116 4.014 34.525", "Ge -0.153 5.945 36.010", "Ge -5.924 10.833 37.403", "Ge -4.053 14.107 30.395", "Ge -2.054 10.011 31.795", "Ge -2.032 12.075 33.093", "Ge -0.009 8.077 34.744", "Ge -0.349 10.152 36.099", "Ge 1.955 5.319 37.123", "Ni 3.186 8.645 39.732", "Ni -2.158 2.951 40.351", "Ge -6.570 7.936 39.101", "Ge 0.215 2.424 40.916", "Ni -6.142 7.151 42.442", "Ni 0.638 1.529 43.192", "Ge 3.553 7.785 41.967", "Ge -1.716 2.173 43.675", "Ni -3.131 5.389 39.665", "Ni -4.508 7.981 40.347", "Ge -0.912 4.593 39.095", "Ge -2.260 7.243 40.881", "Ni -0.576 3.917 42.510", "Ni -1.770 6.344 43.161", "Ge -2.853 4.574 41.907", "Ge -4.080 7.026 43.645", "Ni -5.846 10.200 39.677", "Ni 1.083 4.691 40.365", "Ge -3.604 9.871 39.213", "Ge -4.609 12.069 40.708", "Ni -2.954 8.825 42.432", "Ni -4.133 11.197 43.055", "Ge -5.324 9.433 41.947", "Ge 1.540 3.781 43.654", "Ni -0.146 7.023 39.815", "Ni -1.254 9.533 40.201", "Ge 2.120 6.578 39.207", "Ge 1.017 8.790 40.844", "Ni 2.660 5.503 42.452", "Ni 1.449 7.945 43.138", "Ge 0.318 6.156 41.995", "Ge -0.894 8.624 43.658", "Ni -2.439 12.111 39.496", "Ni -3.800 14.311 40.333", "Ge -0.109 11.326 38.949", "Ge -5.313 5.736 40.751", "Ni 0.224 10.354 42.426", "Ni -0.940 12.783 43.067", "Ge -2.074 11.083 41.780", "Ge -3.269 13.429 43.616", "Ni -2.006 10.350 37.689", "Ni 3.078 8.692 45.280", "Ni -2.154 3.079 45.928", "Ge -6.608 8.029 44.738", "Ge 0.196 2.422 46.471", "Ni -6.172 7.163 48.077", "Ni 3.075 8.722 50.902", "Ni -2.140 3.103 51.548", "Ni 0.647 1.539 48.731", "Ge -6.622 8.057 50.343", "Ge 3.526 7.811 47.533", "Ge -1.696 2.204 49.289", "Ge 0.186 2.464 52.121", "Ni -6.194 7.193 53.686", "Ni 0.628 1.575 54.348", "Ge 3.508 7.854 53.140", "Ge -1.709 2.236 54.894", "Ni -3.343 5.505 45.267", "Ni -4.523 7.925 45.912", "Ge -1.007 4.831 44.753", "Ge -2.203 7.255 46.471", "Ni -0.565 3.946 48.073", "Ni -3.344 5.512 50.900", "Ni -4.547 7.921 51.548", "Ni -1.760 6.358 48.731", "Ge -1.006 4.843 50.340", "Ge -2.904 4.613 47.529", "Ge -4.097 7.028 49.290", "Ge -2.221 7.279 52.121", "Ni -0.576 3.983 53.686", "Ni -1.780 6.391 54.348", "Ge -2.913 4.644 53.140", "Ge -4.117 7.052 54.894", "Ni -5.743 10.312 45.278", "Ni 1.079 4.683 45.929", "Ge -3.399 9.686 44.695", "Ge -4.603 12.058 46.476", "Ni -2.959 8.773 48.079", "Ni -5.754 10.328 50.901", "Ni 1.068 4.709 51.546", "Ni -4.168 11.178 48.741", "Ge -3.410 9.662 50.344", "Ge -5.294 9.427 47.535", "Ge 1.514 3.810 49.286", "Ge -4.628 12.094 52.121", "Ni -2.984 8.799 53.686", "Ni -4.188 11.206 54.348", "Ge -5.321 9.460 53.140", "Ge 1.501 3.841 54.894", "Ni -0.128 7.107 45.263", "Ni -1.333 9.520 45.930", "Ge 2.213 6.421 44.723", "Ge 0.998 8.850 46.475", "Ni 2.654 5.554 48.079", "Ni -0.134 7.115 50.902", "Ni -1.336 9.523 51.553", "Ni 1.449 7.959 48.738", "Ge 2.207 6.448 50.344", "Ge 0.317 6.212 47.530", "Ge -0.889 8.631 49.293", "Ge 0.989 8.883 52.122", "Ni 2.635 5.588 53.686", "Ni 1.431 7.996 54.348", "Ge 0.297 6.249 53.140", "Ge -0.906 8.657 54.894", "Ni -2.531 11.934 45.256", "Ni -3.737 14.316 45.916", "Ge -0.211 11.267 44.694", "Ge -5.409 5.648 46.470", "Ni 0.243 10.373 48.080", "Ni -2.541 11.933 50.901", "Ni -3.744 14.341 51.547", "Ni -0.960 12.785 48.738", "Ge -0.203 11.267 50.342", "Ge -2.093 11.042 47.530", "Ge -3.297 13.447 49.292", "Ge -5.430 5.673 52.122", "Ni 0.227 10.404 53.686", "Ni -0.977 12.812 54.348", "Ge -2.110 11.065 53.140", "Ge -3.314 13.473 54.894", "O -3.051 2.562 37.426"]}, "notes_on_the_results": {"warnings": ["In r²SCAN the Fermi level of the clean and doped cells lies at or past a band edge of Ge. Carriers then limit the shift, which depends on the method's gap and the slab's thickness.", "In HSE06 the Fermi level of the clean cell lies at or past a band edge of Ge. Carriers then limit the shift, which depends on the method's gap and the slab's thickness.", "Inside NiGe, r²SCAN puts O 0.44 eV lower in place of Ni, so the main value from there isn't counted from its lowest site."]}, "run_times": ["r²SCAN relaxation in our DFT code, 44 runs (265 to 266 atoms): 621 to 2,229 s each on 32 vCPUs (AMD EPYC).", "search of the dopant's sites with the learned potential PET-MAD (265 atoms): 1,887 s on 16 vCPUs (AMD EPYC).", "r²SCAN single point in our DFT code, 12 runs (2 to 266 atoms): 5 to 711 s each on 16 vCPUs (AMD EPYC, Intel Xeon).", "r²SCAN single point in our DFT code (265 atoms): 443 s on 32 vCPUs (AMD EPYC).", "run in our DFT code that needed a larger machine, 12 runs (265 to 266 atoms): 986 to 1,475 s each on 32 vCPUs (AMD EPYC).", "r²SCAN single point in our DFT code, 12 runs (265 to 266 atoms): 731 to 1,417 s each on 60 vCPUs (Intel Xeon).", "HSE06 single point in our DFT code, 10 runs (265 to 266 atoms): 693 to 1,648 s each on 60 vCPUs (AMD EPYC, Intel Xeon).", "r²SCAN band edges of a bulk crystal in our DFT code, 2 runs (2 atoms): 6 to 7 s each on 16 vCPUs (AMD EPYC).", "HSE06 band edges of a bulk crystal in our DFT code (2 atoms): 9 s on 16 vCPUs (AMD EPYC)."]}